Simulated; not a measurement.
{"formula": "RbKTl2Br4", "space_group": "P2/m", "property": "Bader charges", "method": {"name": "r²SCAN+rVV10, with Bader's analysis of the density", "program": "our DFT code", "known_error": "In our tests on over 100 crystals, our DFT code's and VASP's mean charges of an element differed by 0.01 e in the median, and by about 0.3 e at most, in perchlorates, where our DFT code's match a calculation with all the electrons."}, "notes": ["A Bader charge is not an oxidation state: in a salt it's usually smaller, and in an alloy it also counts how the atoms share the space.", "Our own script averages the atoms' charges, and gives any maximum of the density on a bond between two like atoms of a non-metal or metalloid to those atoms.", "The values leave out spin–orbit coupling.", "The remaining notes are on the crystal's structure and ground state.", "Without spin–orbit coupling, the gap in r²SCAN+rVV10 of a halide of Tl or Pb is typically about 10% too narrow.", "With spin–orbit coupling a gap in r²SCAN+rVV10 is usually too narrow, so it needn't be nearer the real one than the gap without."], "values": {"mean_charges_e": {"Rb": 0.83, "K": 0.84, "Tl": 0.67, "Br": -0.75}, "mean_basin_volumes_Å3": {"Rb": 28.4, "K": 22.4, "Tl": 33.7, "Br": 44.0}}, "structure": {"cell": {"a": 8.176, "b": 4.695, "c": 8.141, "beta": 109.34}, "sites": [["Rb", "1a", 0, 0, 0], ["K", "1f", 0, 0.5, 0.5], ["Tl", "1e", 0.5, 0.5, 0], ["Tl", "1g", 0.5, 0, 0.5], ["Br", "2m", 0.2479, 0, 0.7438], ["Br", "2n", 0.252, 0.5, 0.2564]], "relaxed_in": "r²SCAN+rVV10", "starting_structure": "a calculated one from the Alexandria database"}, "ground_state": {"method": "r²SCAN+rVV10", "program": "our DFT code", "energy_above_hull_meV_per_atom": 24, "magnetic_order": "none"}, "run_times": {"this_property": ["Our DFT code, r²SCAN+rVV10 single point with Bader charges (8 atoms, 120 k-points): 14 s on 4 vCPUs (AMD EPYC)."]}}